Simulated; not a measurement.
{"formula": "GdFe3(BO3)4", "space_group": "R32", "property": "each d shell's own U and V, and the gap and moments with them", "method": {"name": "linear response for U and V in r²SCAN, starting from the crystal as relaxed in r²SCAN+U (U = 2.5 eV on Fe)", "program": "dft", "settings": {"element": "Fe"}, "run_in": "r²SCAN+U+V", "as_run": ["The DFT code calculated U and V by linear response in r²SCAN, from small finite shifts of the levels, in the ground state's magnetic order and with no atom moved, and repeated that until they were self-consistent."], "by_quantity": ["band gap, spin moment of Gd: r²SCAN with its own U and V"], "in_general": "U, the repulsion within a d shell, and V, that with the ligands' p shells, come from their occupations' response to shifted levels, self-consistently in r²SCAN, on the ground state's structure and magnetic order. A U belongs to its functional and orbitals, here the 2+ ions'. Gaps missed measured ones by 0.4 eV on average in chlorides, bromides and chalcogenides, and 1 in oxides. MnF₂'s is over 3 eV too narrow. The DFT code calculates the states, their responses and each U and V. Our own scripts take means, gaps and orbitals' shares from its outputs, and the middle of any V that it gives only as a range.", "caveats": ["The f shell of Gd gets no U, so a gap that ends in f states comes out too narrow.", "U and V are calculated, but the orbitals on which they act were chosen here partly for giving gaps nearer to some measured ones, perhaps including this crystal's."]}, "notes": ["The DFT code calculated U and V by linear response in r²SCAN, from small finite shifts of the levels, in the ground state's magnetic order and with no atom moved, and repeated that until they were self-consistent."], "values": {"mean_U_by_linear_response_in_r²SCAN_in_eV": 5.5, "mean_V_to_the_ligands_by_linear_response_in_r²SCAN_in_eV": 1.08, "band_gap_by_r²SCAN+U+V_in_eV": 3.86, "band_gap_by_r²SCAN+U_with_its_own_U_and_no_V_in_eV": 3.59, "largest_moment_of_an_atom_by_r²SCAN+U+V_in_μB": 6.9}, "structure": {"cell": {"a": 9.578, "c": 7.6}, "sites": [["Gd", "3a", 0, 0, 0], ["Fe", "9d", 0.5488, 0, 0], ["B", "3b", 0, 0, 0.5], ["B", "9e", 0.4489, 0, 0.5], ["O", "9e", 0.5923, 0, 0.5], ["O", "9e", 0.8562, 0, 0.5], ["O", "18f", 0.0237, 0.2112, 0.1826]], "relaxed_in": "r²SCAN+U (U = 2.5 eV on Fe)", "starting_structure": "a measured one from the Crystallography Open Database"}, "notes_on_the_results": {"notes": ["U: Fe 5.50 eV. V: Fe–O 1.10 eV at 1.98 Å and 1.06 eV at 2.05 Å, with 1.06 eV at lengths between.", "The f shell of Gd gets no U, so a gap that ends in f states comes out too narrow. With U and V, Gd has 6.90 μB.", "Raising the d levels of one Fe atom drives electrons out of its shell at 0.139 per eV with the potential held, and at 0.0832 once the other electrons have responded. U is roughly the difference of those two rates' reciprocals.", "Occupations of the natural d orbitals, out of 1: Fe, 5.60 electrons, majority 1.00 × 5 and minority 0.22 × 2, 0.06 × 3.", "Band gap: U and V give 3.86 eV, the same U alone gives 3.59 eV, and plain r²SCAN gives 1.91 eV.", "Moments within atomic spheres, with U and V, with the same U alone and with neither, in turn: Fe 4.08, 4.13 and 3.95 μB.", "Within 0.3 eV of the k-mesh's band edges, the valence band is 92% O p and 5% Fe d, and the conduction band 56% Fe d, 3% O p and 41% other orbitals. Here d is counted on the 2+ ions' orbitals, and the other orbitals are all the rest, such as s bands and the other cations' empty shells. So large a U sinks the filled d levels too far: the top came out mostly O p even in oxides whose real top is a 3d shell's, such as LiCoO₂, so this can't show whether the real top is d or p."]}, "run_times": {"this_calculation": ["r²SCAN+U+V self-consistent Hubbard parameters by finite-difference linear response in the cell and a supercell, with ground states and bands (320 atoms, 1 k-point, spin-polarised): 63 min on 60 vCPUs (AMD EPYC)."]}}